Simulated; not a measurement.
{"formula": "YScO3", "space_group": "Ibca", "property": "thermal expansion", "method": {"name": "the quasi-harmonic approximation to first order (Grüneisen's relation), by finite displacements in r²SCAN", "program": "The DFT code for the forces and stresses, with our own scripts for the phonons and their sums", "known_error": "In our test of r²SCAN on 31 insulators without moments, mostly simple and all bonded in three dimensions, the mean coefficient near 300 K was typically 9% from the measured one, and nine in ten were within 20%, while the seven whose axes were compared, all uniaxial, were typically 1 × 10⁻⁶/K off along an axis and 4 at worst, which a crystal that expands more may exceed."}, "notes": ["The phonons are frozen waves at 2 special wavevectors, in supercells of up to 80 atoms, with the crystal pulled and pushed by up to 0.8%.", "The modes and the stiffness are kept as at 0 K, so above 300 K a real crystal's coefficient usually rises further than these do.", "The full quasi-harmonic approximation, which lets the crystal soften as it swells and here, as a simplification, takes each frequency as a straight line in the strain, tends to overshoot in insulators.", "The listed modes are at the volume of 0 K, and their Grüneisen parameters are for pressure from all sides. A single mode's is less sure than a group's, above all at a low frequency.", "Left out are defects, melting and other changes of phase, and any anharmonicity beyond the modes' shift with strain.", "A mean coefficient is over the directions, and at one temperature unless a range is named. The bulk moduli are Reuss's bound. Those at 0 and 300 K are the static lattice's at those temperatures' volumes, so they have only the softening that comes from swelling. The modes are grouped by frequency, and their Grüneisen parameters are weighted by heat capacity. Those, the thermal pressures and any compliances are at the volume of 0 K with zero-point motion, and the mean coefficient is the thermal pressure over three times the modulus there.", "Wavevectors q are in the reciprocal axes of the conventional cell.", "The remaining notes are on the crystal's structure and ground state.", "The gap in r²SCAN is typically 20 to 30% too narrow, by our tests."], "caution": "The crystal's structure or ground state is in some doubt; see the notes after the results.", "values": {"mean_linear_expansion_at_300_K_1e-6_per_K": 7.6, "expansion_by_axis_at_300_K_1e-6_per_K": {"a": 7.3, "b": 8.2, "c": 7.5}, "thermal_pressure_by_axis_at_300_K_MPa_per_K": {"a": 3.5, "b": 3.7, "c": 3.6}, "compliances_at_0_K_per_TPa": {"S11": 6.17, "S22": 5.87, "S33": 5.61, "S12": -2.04, "S13": -1.83, "S23": -1.78}, "mean_linear_expansion_by_temperature_1e-6_per_K": {"100 K": 2.5, "200 K": 6.0, "300 K": 7.6, "400 K": 8.4, "500 K": 8.8, "700 K": 9.2, "1000 K": 9.4, "1300 K": 9.5}, "mean_linear_expansion_from_300_to_1000_K_1e-6_per_K": 9.0, "fully_quasi_harmonic_expansion_at_300_K_1e-6_per_K": 7.9, "mean_gruneisen_parameter_at_300_K": 1.49, "mean_frequency_by_third_of_the_modes_cm-1": {"lowest": 181, "middle": 332, "highest": 508}, "gruneisen_parameter_by_third_of_the_modes": {"lowest": 1.4, "middle": 1.8, "highest": 1.3}, "part_of_mean_expansion_by_third_of_the_modes_1e-6_per_K": {"lowest": 2.7, "middle": 3.1, "highest": 1.8}, "thermal_pressure_at_300_K_MPa_per_K": 3.6, "zero_point_swelling_percent_of_volume": 0.7, "volume_at_300_K_Å3_per_atom": 13.53, "density_at_300_K_g_per_cm3": 4.46, "static_bulk_modulus_GPa": 162, "bulk_modulus_at_0_K_GPa": 158, "bulk_modulus_at_300_K_GPa": 155, "heat_capacity_at_constant_pressure_at_300_K_J_per_K_mol_atoms": 19.9, "specific_heat_at_300_K_J_per_g_K": 0.548, "calculated_wavevectors": [{"at": "q = (0, 1/2, 1/2)", "percent_of_zone": 50.0, "modes_as_cm-1_and_gruneisen_parameter": [[84, -0.1], [84, -0.1], [94, 0.7], [94, 0.7], [115, 0.3], [115, 0.3], [135, 0.3], [135, 0.3], [142, 0.8], [142, 0.8], [147, 0.8], [147, 0.8], [155, 1.5], [155, 1.5], [162, 1.0], [162, 1.0], [173, 1.73], [173, 1.73], [178, 1.21], [178, 1.21], [188, 1.39], [188, 1.39], [197, 1.41], [197, 1.41], [198, 2.01], [198, 2.01], [200, 1.37], [200, 1.37], [219, 1.4], [219, 1.4], [226, 1.7], [226, 1.7], [243, 2.15], [243, 2.15], [251, 3.06], [251, 3.06], [255, 2.63], [255, 2.63], [263, 2.25], [263, 2.25], [268, 2.02], [268, 2.02], [278, 2.58], [278, 2.58], [282, 2.38], [282, 2.38], [297, 1.97], [297, 1.97], [301, 1.95], [301, 1.95], [308, 2.2], [308, 2.2], [310, 1.87], [310, 1.87], [316, 1.58], [316, 1.58], [321, 2.01], [321, 2.01], [328, 1.4], [328, 1.4], [336, 1.62], [336, 1.62], [338, 1.51], [338, 1.51], [348, 1.7], [348, 1.7], [355, 1.43], [355, 1.43], [364, 1.79], [364, 1.79], [369, 1.47], [369, 1.47], [372, 1.5], [372, 1.5], [378, 1.48], [378, 1.48], [388, 1.21], [388, 1.21], [389, 1.53], [389, 1.53], [392, 1.34], [392, 1.34], [406, 1.59], [406, 1.59], [429, 1.35], [429, 1.35], [433, 1.49], [433, 1.49], [438, 1.25], [438, 1.25], [443, 1.33], [443, 1.33], [453, 1.23], [453, 1.23], [458, 1.17], [458, 1.17], [471, 1.64], [471, 1.64], [484, 1.19], [484, 1.19], [499, 1.48], [499, 1.48], [508, 1.4], [508, 1.4], [547, 1.16], [547, 1.16], [555, 1.2], [555, 1.2], [578, 1.11], [578, 1.11], [579, 1.18], [579, 1.18], [597, 1.24], [597, 1.24], [604, 1.19], [604, 1.19], [629, 1.28], [629, 1.28], [650, 1.26], [650, 1.26]]}, {"at": "q = (1/2, 0, 1/2)", "percent_of_zone": 50.0, "modes_as_cm-1_and_gruneisen_parameter": [[83, -0.2], [83, -0.2], [95, 0.7], [95, 0.7], [117, 0.4], [117, 0.4], [133, 0.6], [133, 0.6], [140, 0.6], [140, 0.6], [144, 0.7], [144, 0.7], [155, 1.5], [155, 1.5], [168, 1.1], [168, 1.1], [169, 1.0], [169, 1.0], [182, 1.59], [182, 1.59], [192, 1.59], [192, 1.59], [193, 1.56], [193, 1.56], [203, 1.74], [203, 1.74], [206, 2.03], [206, 2.03], [211, 1.66], [211, 1.66], [223, 1.04], [223, 1.04], [238, 2.44], [238, 2.44], [240, 2.91], [240, 2.91], [260, 2.26], [260, 2.26], [266, 2.45], [266, 2.45], [269, 2.47], [269, 2.47], [273, 2.09], [273, 2.09], [288, 2.2], [288, 2.2], [295, 2.19], [295, 2.19], [299, 2.11], [299, 2.11], [309, 2.02], [309, 2.02], [313, 1.89], [313, 1.89], [321, 1.83], [321, 1.83], [323, 1.74], [323, 1.74], [327, 1.84], [327, 1.84], [332, 1.46], [332, 1.46], [337, 1.48], [337, 1.48], [348, 1.39], [348, 1.39], [349, 1.75], [349, 1.75], [359, 1.61], [359, 1.61], [369, 1.46], [369, 1.46], [371, 1.49], [371, 1.49], [383, 1.31], [383, 1.31], [388, 1.69], [388, 1.69], [397, 1.44], [397, 1.44], [411, 1.38], [411, 1.38], [411, 1.12], [411, 1.12], [414, 1.66], [414, 1.66], [419, 1.18], [419, 1.18], [431, 1.39], [431, 1.39], [451, 1.39], [451, 1.39], [458, 1.1], [458, 1.1], [460, 1.53], [460, 1.53], [473, 1.28], [473, 1.28], [483, 1.56], [483, 1.56], [488, 1.3], [488, 1.3], [515, 1.4], [515, 1.4], [547, 1.16], [547, 1.16], [557, 1.18], [557, 1.18], [567, 1.12], [567, 1.12], [592, 1.22], [592, 1.22], [597, 1.16], [597, 1.16], [607, 1.22], [607, 1.22], [634, 1.26], [634, 1.26], [638, 1.28], [638, 1.28]]}]}, "measured": ["Measured on YScO3 (perovskite, Pnma): density 4.931 g/cm³ (from unit-cell volume)."], "structure": {"cell": {"a": 10.187, "b": 10.213, "c": 10.293}, "sites": [["Y", "8d", 0.25, 0.0322, 0], ["Y", "8e", 0, 0.25, 0.0361], ["Sc", "8b", 0.25, 0.25, 0.25], ["Sc", "8c", 0.4626, 0, 0.25], ["O", "16f", 0.1098, 0.1505, 0.8744], ["O", "16f", 0.1163, 0.1082, 0.1616], ["O", "16f", 0.1577, 0.1224, 0.6182]], "relaxed_in": "r²SCAN", "starting_structure": "an ordered model of a disordered alloy, made by putting other elements into a structure from the Materials Project or the Crystallography Open Database and relaxing it with the learned potential PET-OMat"}, "ground_state": {"method": "r²SCAN", "program": "dft", "energy_above_hull_meV_per_atom": 38, "magnetic_order": "none"}, "notes_on_the_results": {"notes": ["As a check, a set that samples the zone more coarsely (one special wavevector, in a supercell of 80 atoms) gives a mean coefficient of 7.7 × 10⁻⁶/K and a mean Grüneisen parameter of 1.49. Along an axis the two sets' coefficients differ by up to 0.3 × 10⁻⁶/K. Both sets were chosen by the learned potentials PET-OMAD and PET-MAD, which give 8.6 and 8.0 × 10⁻⁶/K for the mean coefficient, on structures that the potentials relaxed and DFT didn't.", "In the coarser set of wavevectors, the Grüneisen parameters of the groups of modes differ by up to 0.04, and their mean frequencies by up to 1%.", "Modes with a negative Grüneisen parameter cancel under 1% of what the rest adds to the mean coefficient. In the coarser set that share is 1%.", "In DFT the crystal has no imaginary mode at the wavevectors that were calculated for these numbers, near the volume that zero-point motion gives it. It is stable throughout the zone in the learned potentials PET-OMAD, PET-MAD and PET-OMat, on structures that the potentials relaxed and DFT didn't.", "A separate calculation of its harmonic spectrum, by frozen waves, found no imaginary mode at its own wavevectors.", "The remaining notes are on the crystal's structure and ground state.", "Another structure of this formula, one from the Materials Project in space group Pnma, lies 23 meV per atom below the crystal."]}, "run_times": {"this_property": ["The learned potential PET-OMAD, relaxation, and quasi-harmonic phonons in supercells (40-atom unit cell): 4.2 min on 16 vCPUs (Intel Xeon).", "The learned potential PET-MAD, relaxation, and quasi-harmonic phonons in supercells (40-atom unit cell): 7.2 min on 16 vCPUs (AMD EPYC).", "The learned potential PET-OMat, relaxation, and quasi-harmonic phonons in supercells (40-atom unit cell): 4.3 min on 16 vCPUs (Intel Xeon).", "r²SCAN single point, 514 runs: from 10 s (40 atoms, 45 k-points) to 71 s (80 atoms, 12 k-points) on 16 vCPUs, summing to 6.3 h.", "Together these used 104 vCPU-hours."]}}